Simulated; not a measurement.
{"formula": "TlYMgCl6", "space_group": "P-31c", "property": "electric field gradients and quadrupole couplings", "method": {"name": "r²SCAN+rVV10", "program": "dft", "known_error": "In our tests on 74 crystals, 83 quadrupole couplings of various elements lay typically 10% from the measured ones, and within 25% four times in five, though small ones can be far off."}, "notes": ["The gradients are for atoms at rest. Vzz is the tensor's principal value of largest size. A coupling is the size of eQVzz/h, for the isotope's tabulated quadrupole moment Q (Stone, IAEA, INDC(NDS)-0833, 2021).", "Spin–orbit coupling is left out, which can move the gradients at and beside Tl. In our tests it moved some heavy elements' by next to nothing, and Bi's in Bi₂Se₃ by over half.", "We haven't compared a gradient at Tl with measurement, so the known error doesn't cover it.", "The remaining notes are on the crystal's structure and ground state.", "The gap of a halide in r²SCAN+rVV10 is typically 25 to 35% too narrow, by our tests.", "With spin–orbit coupling a gap in r²SCAN+rVV10 is usually too narrow, so it needn't be nearer the real one than the gap without."], "structure": {"cell": {"a": 6.721, "c": 13.456}, "sites": [["Tl", "2b", 0, 0, 0], ["Y", "2c", "1/3", "2/3", 0.25], ["Mg", "2d", "2/3", "1/3", 0.25], ["Cl", "12i", 0.0146, 0.3828, 0.6408]], "relaxed_in": "r²SCAN+rVV10", "starting_structure": "a calculated one from the Alexandria database"}, "values": {"sites": {"Tl": {"Vzz_1e21_V_per_m2": -2.3, "asymmetry": 0.0}, "Y": {"Vzz_1e21_V_per_m2": 1.15, "asymmetry": 0.0}, "Mg": {"Vzz_1e21_V_per_m2": -0.117, "asymmetry": 0.0, "isotope": "25Mg", "quadrupole_coupling_size_MHz": 0.563, "highest_NQR_line_MHz": 0.169}, "Cl": {"Vzz_1e21_V_per_m2": -4.45, "asymmetry": 0.22, "Vzz_axis": "at 87° to its shortest bond (to Mg)", "isotope": "35Cl", "quadrupole_coupling_size_MHz": 8.8, "highest_NQR_line_MHz": 4.43}}}, "ground_state": {"method": "r²SCAN+rVV10", "program": "dft", "energy_above_hull_meV_per_atom": 34, "magnetic_order": "none"}, "notes_on_the_results": {"notes": ["By Löwdin's projections, Cl's p orbital along the axis of Vzz holds 1.91 electrons, and the two across it 1.83 each on average. These counts move charge from anions to cations, so they compare only between sites with like neighbours, and to about 0.03 electron. In our tests an imbalance of under 0.2 electron followed the gradient poorly."]}, "run_times": {"this_property": ["r²SCAN+rVV10 single point with electric field gradients (18 atoms, 75 k-points): 14 s on 4 vCPUs (AMD EPYC).", "r²SCAN+rVV10 single point (18 atoms, 75 k-points): 18 s on 4 vCPUs (AMD EPYC).", "Together these used 2.1 vCPU-minutes."]}}